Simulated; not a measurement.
{"series": "Guests making the same hops into vacancies of amorphous TaB₂, in which only the guest changes", "guest": "K", "host": "amorphous TaB₂", "what": "One K atom on a site of Ta, hopping into a vacancy of that site's element beside it. A real glass needn't diffuse by vacancies, which can close up, above all when it's warm.", "method": "Plane-wave PAW DFT in our DFT code, in neutral cells at the host's own lattice, with a Gaussian smearing of 0.1 eV and no vibrational terms. r²SCAN relaxed the atoms to about 0.025 eV/Å, and ran climbing-image elastic bands to 0.06, at the one k-point (¼, ¼, ¼) and without the program's default test that a top has only one unstable direction. Its energies are single points with a search for lower electronic states, on a shifted 2×2×2 mesh, with a smooth cutoff centred on 510 eV, and are extrapolated to no smearing. PBEsol and RPBE have the same structures, scaled to the host's volume in that functional, with no relaxation or search of their own, so a very low barrier can come out negative. They start from r²SCAN's state, or for a foreign guest from V to Ni afresh, with a moment on it.", "search": "The learned potential PET-MAD-S 1.6 tried 24 random vacancies, each with up to three of its nearest like atoms. 24 stayed open at both ends of a hop with a barrier, and each took its easiest such hop. r²SCAN ran 12 of them for the host's own atom, and these are among those that it confirmed. So they aren't a fair sample of all its sites, and probably favour that atom over a guest. A guest starts from that atom's band. The potential also relaxed three bowed paths for it, and r²SCAN ran the lowest that went another way, if that was about as low. Other neighbours' hops, and the vacancy's way back round the guest, weren't tried.", "definitions": "The substitution energy is that of exchanging a host atom for the guest, with both elements as reservoirs. It and the binding count from any lower state to which the host relaxed once its atom was put back (host_settled_by_eV). A vacancy's formation energy is against its own element too. The binding is positive where the guest makes the vacancy cheaper to form. The barrier is the path's top over its start. The activation over the host's own atom is the guest's barrier, less that atom's on the same hop and less the binding. An element's reference is its crystal, relaxed in each functional: body-centred cubic K; body-centred cubic Ta. A rate is (kT/h) exp(−barrier/kT), with that prefactor assumed, for a guest that is already at the start. It ignores the hop back, and so is no rate of diffusion. Neighbours lie within 0.45 Å of the sum of the two covalent radii. Charges and volumes are Bader's, and are null where the program warned of unstable basins at or beside the guest, and for Be, whose charges proved erratic. Moments are Hirshfeld's, and in a host that is otherwise no magnet a small one on the cell alone may be an artefact. atoms_near lists those within 3.6 Å of the guest, by their x, y and z from it in Å. band is at the one k-point, and gives each image's distance of the guest from its start in Å, and its energy in eV. Of the other bands, an unfinished one was usually stopped as too high, so its top is no saddle, and one to no well ends under 0.05 eV below its top. band's_warnings are the program's own codes. estimated_change_at_a_relaxed_volume_eV comes from the pressures and the bulk modulus, and isn't included in any value.", "lab_check": "This sort of host hasn't been checked. In metallic glasses, changes between guests in the main method's mean activation over the host's own atom missed those in measured activation energies of diffusion by 105% of their size.", "known_errors": "Sites differ, and one guest's barriers in one host scatter by a median 60% of their mean. A missed path leaves a barrier too high. Twice as many bowed paths from another seed moved 48 barriers by a mean of 0.000 eV (0.0% of their mean size). Going from the one k-point to the mesh moved 1309 barriers of voids and vacancies by a mean of 0.05 eV (5% of their mean size), and a 3×3×3 mesh then moved 16 voids' barriers by a mean of 0.02 eV (1% of their mean size). VASP's r²SCAN, on the same structures, differed from 23 barriers by a mean of 0.005 eV (0.5% of their mean size). The test of a top's order left 13 voids' barriers unchanged, 12 of them in metallic glasses. Three more, in trial cells of nitrides, gave no comparison, as the repeat found a lower start. No larger cell was tried.", "the_host": {"cells": "3 periodic cells with no surface, chosen from four or five for a low energy and no strong Bragg peak, though so small a cell can be partly ordered or demixed. Learned potentials quenched them from the melt (NEP89, under 1 GPa, at about 40 K/ps). The learned PET-MAD-S 1.6 annealed each briefly and kept whichever of 520 or more local disturbances, swaps of unlike atoms among them, lowered it, and r²SCAN relaxed it to about zero stress. Such a glass can still settle further, and a deposited film can be more porous, less pure or crystalline.", "atoms_in_a_cell": {"B": 80, "Ta": 40}, "in_r²SCAN_without_spin": {"density_g_cm3": 11.28, "one_cell's_rough_bulk_modulus_GPa": 250, "states_at_the_Fermi_level_per_eV_and_atom": 0.24, "mean_Bader_charges_e": {"B": -0.72, "Ta": 1.44}}}, "over_the_hops": {"on_Ta_sites": {"substitution_energy_eV": {"count": 4, "mean": {"r²SCAN": 5.42, "PBEsol": 5.48, "RPBE": 5.62}, "r²SCAN's_range": [4.83, 5.98], "r²SCAN's_standard_error": 0.23, "methods'_agreement_beyond_0.05_eV": {"on_each_member's_sign": {"agree": 4, "disagree": 0}, "on_each_pair's_order": {"agree": 5, "disagree": 0, "too_close_to_tell": 1}}}, "binding_to_the_vacancy_eV": {"count": 2, "mean": {"r²SCAN": 0.4, "PBEsol": 0.4, "RPBE": 0.41}, "r²SCAN's_range": [0.39, 0.41], "r²SCAN's_standard_error": 0.01, "methods'_agreement_beyond_0.05_eV": {"on_each_member's_sign": {"agree": 2, "disagree": 0}, "on_each_pair's_order": {"agree": 0, "disagree": 0, "too_close_to_tell": 1}}}, "barrier_eV": {"count": 2, "mean": {"r²SCAN": 0.88, "PBEsol": 0.9, "RPBE": 0.82}, "r²SCAN's_range": [0.7, 1.05], "r²SCAN's_standard_error": 0.18, "methods'_agreement_beyond_0.05_eV": {"on_each_member's_sign": {"agree": 2, "disagree": 0}, "on_each_pair's_order": {"agree": 1, "disagree": 0}}}, "activation_over_the_host's_own_atom_eV": {"count": 2, "mean": {"r²SCAN": -1.67, "PBEsol": -1.83, "RPBE": -1.67}, "r²SCAN's_range": [-1.73, -1.61], "r²SCAN's_standard_error": 0.06, "methods'_agreement_beyond_0.05_eV": {"on_each_member's_sign": {"agree": 2, "disagree": 0}, "on_each_pair's_order": {"agree": 1, "disagree": 0}}}}}, "hops": [{"hop": 1, "cell": 1, "between_sites_of": "Ta", "barrier_eV": {"r²SCAN": 0.7, "PBEsol": 0.76, "RPBE": 0.67}, "end_over_start_eV": {"r²SCAN": 0.33, "PBEsol": 0.33, "RPBE": 0.32}, "substitution_energy_eV": {"r²SCAN": 4.83, "PBEsol": 4.95, "RPBE": 5.07}, "binding_to_the_vacancy_eV": {"r²SCAN": 0.41, "PBEsol": 0.36, "RPBE": 0.42}, "activation_over_the_host's_own_atom_eV": {"r²SCAN": -1.61, "PBEsol": -1.75, "RPBE": -1.6}, "barrier_of_the_host's_own_atom_eV": {"r²SCAN": 1.9, "PBEsol": 2.16, "RPBE": 1.85}, "vacancy's_formation_energy_with_no_guest_eV": {"r²SCAN": 2.58, "PBEsol": 2.84, "RPBE": 2.42}, "log10_of_the_hop's_rate_per_s": {"100 °C": {"r²SCAN": 3.4, "PBEsol": 2.6, "RPBE": 3.8, "spread": 1.2}, "400 °C": {"r²SCAN": 7.9, "PBEsol": 7.4, "RPBE": 8.1, "spread": 0.7}}, "in_r²SCAN": {"with_no_vacancy": {"distance_from_the_site_Å": 0.2, "neighbours": {"B": {"count": 11, "shortest_Å": 2.54, "mean_Å": 2.7}, "Ta": {"count": 8, "shortest_Å": 2.86, "mean_Å": 3.16}}, "charge_e": 0.54, "volume_Å³": 12.3, "moment_μB": 0.0}, "at_the_start": {"neighbours": {"B": {"count": 11, "shortest_Å": 2.53, "mean_Å": 2.74}, "Ta": {"count": 7, "shortest_Å": 2.84, "mean_Å": 3.21}}, "charge_e": 0.58, "volume_Å³": 13.1, "moment_μB": 0.0, "atoms_near": "B -1.16 -2.14 0.69; B -0.17 -1.66 2.01; B 1.66 2.00 0.39; B 1.53 -1.37 1.66; B 2.19 -1.51 0.11; B -1.56 2.15 0.54; B 0.13 2.57 0.89; B -2.37 -1.39 -0.41; Ta -0.25 2.45 -1.42; B 1.49 -1.99 -1.42; B 0.47 0.62 -2.76; Ta -0.73 -2.09 -2.02; B 1.29 -0.86 -2.69; Ta -2.58 0.59 -1.64; Ta 0.70 0.42 3.06; Ta 2.50 1.36 -1.75; Ta 3.18 0.36 1.05; B -3.15 1.33 0.61"}, "at_the_top": {"neighbours": {"B": {"count": 11, "shortest_Å": 2.42, "mean_Å": 2.79}, "Ta": {"count": 9, "shortest_Å": 2.66, "mean_Å": 3.63}}, "charge_e": 0.62, "volume_Å³": 14.1, "moment_μB": 0.0, "atoms_near": "B -0.76 2.22 -0.60; B 0.79 -2.11 1.00; B -0.28 -2.42 -0.44; Ta 1.65 0.12 2.08; B -1.48 -1.61 -1.50; B 0.97 2.49 -0.26; B -2.37 1.24 -0.50; B 0.00 -1.56 2.47; B 2.38 -1.62 0.55; B 2.41 1.74 -0.72; B -1.96 -2.41 -0.07; Ta -1.71 0.42 -2.73; B -0.29 1.76 2.75; Ta 0.65 2.17 -2.49; Ta -2.01 2.55 1.34; B 3.00 -1.68 -1.00"}, "moving_most_across_the_top": "the guest", "at_the_end": {"neighbours": {"B": {"count": 13, "shortest_Å": 2.47, "mean_Å": 2.77}, "Ta": {"count": 7, "shortest_Å": 2.82, "mean_Å": 3.42}}, "charge_e": 0.59, "volume_Å³": 13.2, "moment_μB": 0.0}, "jump_Å": 2.5, "neighbours_left_behind": 10, "other_atoms_that_moved_over_1_Å": [], "band": [[0.0, 0.0], [0.2, 0.1], [0.6, 0.39], [1.0, 0.62], [1.4, 0.68], [1.7, 0.65], [2.2, 0.46], [2.5, 0.39]], "moved_with_spin": false, "rise_in_the_cell's_pressure_from_start_to_top_GPa": 0.6, "estimated_change_at_a_relaxed_volume_eV": {"barrier": -0.02}}}, {"hop": 2, "cell": 1, "between_sites_of": "Ta", "barrier_eV": {"r²SCAN": 1.05, "PBEsol": 1.03, "RPBE": 0.97}, "end_over_start_eV": {"r²SCAN": -0.73, "PBEsol": -0.77, "RPBE": -0.66}, "substitution_energy_eV": {"r²SCAN": 5.44, "PBEsol": 5.5, "RPBE": 5.62}, "binding_to_the_vacancy_eV": {"r²SCAN": 0.39, "PBEsol": 0.44, "RPBE": 0.39}, "activation_over_the_host's_own_atom_eV": {"r²SCAN": -1.73, "PBEsol": -1.9, "RPBE": -1.75}, "barrier_of_the_host's_own_atom_eV": {"r²SCAN": 2.4, "PBEsol": 2.49, "RPBE": 2.32}, "vacancy's_formation_energy_with_no_guest_eV": {"r²SCAN": 2.21, "PBEsol": 2.64, "RPBE": 2.1}, "log10_of_the_hop's_rate_per_s": {"100 °C": {"r²SCAN": -1.3, "PBEsol": -1.0, "RPBE": -0.2, "spread": 1.1}, "400 °C": {"r²SCAN": 5.3, "PBEsol": 5.5, "RPBE": 5.9, "spread": 0.6}}, "in_r²SCAN": {"with_no_vacancy": {"distance_from_the_site_Å": 0.2, "neighbours": {"B": {"count": 13, "shortest_Å": 2.4, "mean_Å": 2.65}, "Ta": {"count": 9, "shortest_Å": 3.03, "mean_Å": 3.39}}, "charge_e": 0.54, "volume_Å³": 11.8, "moment_μB": 0.0}, "at_the_start": {"neighbours": {"B": {"count": 14, "shortest_Å": 2.43, "mean_Å": 2.7}, "Ta": {"count": 9, "shortest_Å": 2.97, "mean_Å": 3.53}}, "charge_e": 0.57, "volume_Å³": 12.2, "moment_μB": 0.0, "atoms_near": "B 1.30 1.99 0.50; B 1.20 1.07 1.88; B -2.47 0.33 0.07; B 0.56 -0.40 2.43; B 1.65 -1.51 -1.19; B 0.04 -2.21 -1.24; B 0.48 2.35 -0.91; B -2.09 -0.86 1.35; B -0.60 -1.68 1.95; B 1.05 1.33 -2.16; B 2.26 0.06 -1.82; Ta -1.49 1.69 -1.93; B -1.23 -0.34 2.72; B 2.66 1.07 0.97; Ta 1.46 -2.44 1.35; Ta -2.15 -1.53 -1.82; Ta 0.38 -0.71 -3.11; B -2.58 1.98 0.26; Ta -1.66 -3.09 0.47"}, "at_the_top": {"neighbours": {"B": {"count": 14, "shortest_Å": 2.43, "mean_Å": 2.71}, "Ta": {"count": 8, "shortest_Å": 2.9, "mean_Å": 3.49}}, "charge_e": 0.57, "volume_Å³": 12.4, "moment_μB": 0.0, "atoms_near": "B 1.89 0.14 1.51; B -2.42 0.22 0.07; B 1.55 1.88 0.37; B 0.65 2.28 -0.97; B 0.68 -0.43 2.44; B 0.11 -2.29 -1.17; B -2.00 -0.96 1.35; B 1.72 -1.60 -1.20; B -0.52 -1.79 1.96; B 1.16 1.24 -2.19; Ta -1.37 1.60 -2.00; B -1.08 -0.37 2.68; B 2.38 -0.04 -1.84; B -2.46 1.88 0.20; Ta 1.57 -2.45 1.33; B 2.93 1.11 0.73; Ta -2.06 -1.67 -1.84; Ta 0.47 -0.83 -3.10; B 1.00 3.42 0.14; Ta -1.55 -3.19 0.48"}, "moving_most_across_the_top": "B, 2.4 Å from the guest", "at_the_end": {"neighbours": {"B": {"count": 13, "shortest_Å": 2.51, "mean_Å": 2.76}, "Ta": {"count": 7, "shortest_Å": 3.02, "mean_Å": 3.29}}, "charge_e": 0.59, "volume_Å³": 13.0, "moment_μB": 0.0}, "jump_Å": 2.59, "neighbours_left_behind": 12, "other_atoms_that_moved_over_1_Å": ["B 1.1", "B 1.1"], "band": [[0.0, 0.0], [0.1, 0.37], [0.1], [0.3, 0.29], [1.1, 0.56], [1.9, 0.3], [2.3, -0.2], [2.6, -0.68]], "moved_with_spin": false, "rise_in_the_cell's_pressure_from_start_to_top_GPa": 0.27, "estimated_change_at_a_relaxed_volume_eV": {"barrier": -0.01}}, "notes_on_the_results": {"doubts": ["At the end, a host atom lies over 1 Å from its place in the hop of the host's own atom."]}}, {"hop": 3, "cell": 2, "between_sites_of": "Ta", "no_barrier": "From both sites the guest relaxed to within 1 Å of one place, so it makes no hop between them.", "no_binding": "The guest's places with and without the vacancy are 2.2 Å apart, so the difference between two sites would count as binding.", "doubts": ["At the start, the guest lies over 1 Å from its place in the hop of the host's own atom."], "substitution_energy_eV": {"r²SCAN": 5.41, "PBEsol": 5.49, "RPBE": 5.61}, "barrier_of_the_host's_own_atom_eV": {"r²SCAN": 2.2, "PBEsol": 2.27, "RPBE": 2.14}, "vacancy's_formation_energy_with_no_guest_eV": {"r²SCAN": 2.17, "PBEsol": 2.62, "RPBE": 2.06}, "in_r²SCAN": {"with_no_vacancy": {"distance_from_the_site_Å": 0.4, "neighbours": {"B": {"count": 13, "shortest_Å": 2.33, "mean_Å": 2.69}, "Ta": {"count": 9, "shortest_Å": 2.97, "mean_Å": 3.36}}, "charge_e": 0.55, "volume_Å³": 12.1, "moment_μB": 0.0}, "at_the_start": {"neighbours": {"B": {"count": 17, "shortest_Å": 2.33, "mean_Å": 2.9}, "Ta": {"count": 6, "shortest_Å": 2.84, "mean_Å": 3.33}}, "charge_e": 0.64, "volume_Å³": 13.3, "moment_μB": 0.0, "atoms_near": "B -1.38 -0.77 1.71; B 1.23 1.68 -1.30; B 2.25 0.29 1.37; B -1.13 -1.68 -1.78; B 1.63 0.24 -2.16; B 1.57 -1.17 1.95; B -0.02 -1.59 2.27; B 1.77 1.88 1.18; Ta -0.51 0.74 -2.69; B 2.55 -1.19 0.42; B -2.40 -0.49 -1.74; B -1.99 0.72 2.19; B 2.52 -1.18 -1.35; B 0.35 2.69 1.50; B -2.58 1.15 -1.35; Ta 0.52 0.82 2.99; B -0.23 -3.04 -1.10; B 0.07 2.88 -1.65; B -1.32 2.36 1.93; Ta -3.30 -0.60 0.61; Ta -1.59 -2.90 0.95; Ta 3.31 0.90 -0.67"}}}, {"hop": 4, "cell": 3, "between_sites_of": "Ta", "no_barrier": "From both sites the guest relaxed to within 1 Å of one place, so it makes no hop between them.", "no_binding": "The guest's places with and without the vacancy are 1.6 Å apart, so the difference between two sites might count as binding.", "doubts": ["At the start, the guest lies over 1 Å from its place in the hop of the host's own atom."], "substitution_energy_eV": {"r²SCAN": 5.98, "PBEsol": 6.0, "RPBE": 6.15}, "barrier_of_the_host's_own_atom_eV": {"r²SCAN": 1.09, "PBEsol": 0.97, "RPBE": 1.02}, "vacancy's_formation_energy_with_no_guest_eV": {"r²SCAN": 2.67, "PBEsol": 2.96, "RPBE": 2.54}, "in_r²SCAN": {"with_no_vacancy": {"distance_from_the_site_Å": 0.7, "neighbours": {"B": {"count": 13, "shortest_Å": 2.44, "mean_Å": 2.75}, "Ta": {"count": 8, "shortest_Å": 2.65, "mean_Å": 3.31}}, "charge_e": 0.54, "volume_Å³": 12.2, "moment_μB": 0.0}, "at_the_start": {"neighbours": {"B": {"count": 13, "shortest_Å": 2.35, "mean_Å": 2.77}, "Ta": {"count": 8, "shortest_Å": 2.98, "mean_Å": 3.46}}, "charge_e": 0.59, "volume_Å³": 13.0, "moment_μB": 0.0, "atoms_near": "B -1.85 0.64 -1.30; B -0.53 -0.30 2.34; B 2.45 -0.58 -0.18; B -0.55 1.06 -2.26; B 1.02 0.69 2.26; B 1.53 -2.24 -0.57; B 0.98 2.24 1.47; B -1.99 -0.93 1.85; B -2.66 -0.71 -0.87; B 2.41 1.17 -1.09; B 0.11 -2.39 -1.64; Ta 1.61 -0.63 -2.43; Ta 1.80 -1.55 2.08; B -1.55 -2.57 -1.10; Ta -2.93 1.04 0.87; B -0.47 3.01 1.07; Ta -1.51 -1.00 -2.85; Ta -1.74 2.80 -1.13; Ta 3.06 1.28 1.12"}}}], "run_times": ["r²SCAN relaxations and elastic bands in our DFT code, for a hop into a vacancy, 4 runs (119 atoms): 23 to 34 s each on one H200.", "searches for lower electronic states, and single points in r²SCAN, PBEsol and RPBE, in our DFT code, 7 runs (119 to 120 atoms): 27 to 85 s each on one H200.", "a search for paths on the learned potential PET-MAD-S 1.6, 4 runs (119 atoms): 395 to 689 s each on 4 vCPUs (AMD EPYC, Intel Xeon).", "r²SCAN relaxations and elastic bands in our DFT code, for a hop into a vacancy, 4 runs (119 atoms): 15 to 28 s each on one H100.", "searches for lower electronic states, and single points in r²SCAN, PBEsol and RPBE, in our DFT code, 8 runs (119 to 120 atoms): 27 to 69 s each on one H100.", "r²SCAN relaxations in our DFT code, of a guest on the host's site, 4 runs (120 atoms): 114 to 220 s each on 8 vCPUs (AMD EPYC 9755).", "r²SCAN relaxation of an element's crystal in our DFT code, 2 runs (1 atoms): 8 to 11 s each on 8 vCPUs (AMD EPYC).", "PBEsol relaxation of an element's crystal in our DFT code, 2 runs (1 atoms): 7 to 8 s each on 8 vCPUs (AMD EPYC).", "RPBE relaxation of an element's crystal in our DFT code, 2 runs (1 atoms): 8 to 9 s each on 8 vCPUs (AMD EPYC)."]}